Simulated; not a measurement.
{"material": "TaS3", "space_group": "P2_1/m (11)", "method": "Plane-wave PAW DFT in our DFT code, on a perfect, fully ordered crystal, which may really be disordered, or stable only at another pressure or temperature. The main method, r²SCAN, relaxed it at 0 K within its space group, and searched its primitive cell for a lower electronic or magnetic state. Its Fermi surface is in r²SCAN, PBEsol, LAK (the meta-GGA of Lebeda, Aschebrock and Kümmel), HSE06 and r²SCAN with spin–orbit coupling, all from that structure and any moments, with no further search. Spin–orbit coupling is left out unless it's named. The interpolated bands were cut into sheets at a row of energies, for a thermal mean at 295 K, and Chambers's formula was summed over the electrons' semiclassical orbits on them, without magnetic breakdown. Except in any section on phonons, the scattering isn't calculated. Every state is assumed to have either the same mean free path λ or the same relaxation time, whose size then cancels from the weak-field Hall coefficient. The Hall tensors for assumed scattering in r²SCAN, PBEsol, LAK, HSE06 and r²SCAN with spin–orbit coupling, at 295 and 0 K, and any bands' parts of them, come instead from further runs, in which our own code summed the weak-field limit of Chambers's formula over the sheets' triangles, with no orbits. Those sheets were cut at the usual accuracy.", "definitions": "The Hall tensor R is that of E = (R B) × J, and is negative for electrons. Its mean is a third of its trace. The Hall density is 1/|eR|, from that mean, and counts the carriers only for a single round pocket. ρλ is the resistivity times an equal path, and its mean is that of the mean conductivity. The Hall mobility is the size of the mean R over the mean resistivity, so in an anisotropic metal it mixes directions. It's left out where the anisotropy is extreme, or puts it above the mobility for every choice of axes. The ballistic conductance is per area of the named plane. x lies along a, y in the plane of a and b, and z at right angles to both.", "tests": "Our tests, as shares of a Hall tensor's largest component (or of 0.5e-10 m³/C, if that is more), for assumed scattering: in the main method, finer meshes and sheets moved about 4,000 metals' tensors at 0 K by a median 0.3%, about one in 100 by over 10%, and the worst by 56%. Our own sum over the triangles stands in for the orbits where the usual sheets failed, where ρλ differs over tenfold between directions, or where the tensors at 0 and 295 K lie very far apart. In PBEsol, VASP with BoltzTraP2 repeated 131 cells of up to 8 atoms within a median 2.5% for equal paths and 5% for equal times, though a tenth were over about 20% off, and the worst 73%. The finer settings moved the mean transverse magnetoresistance at 100 T nm by a median 0.3% of itself and up to 20%, where it's over 0.001%. HSE06's k-mesh is twice as coarse as the others', and neither it nor the phonons' meshes were tested.", "lab_check": "Our Hall coefficients missed their lab check, which was fixed beforehand for equal paths. In 15 nonmagnetic compounds at room temperature, two of them silicides and none an aluminide, the main method's differed from the measured ones by a median 59%, with one sign wrong, and 5 of 14 elements' signs were wrong too. For equal times the compounds' differed by 57%, with no sign wrong. With the phonons' own scattering they differed by 39%, with no sign wrong, in the 14 that gave a value. Most of the measurements are of films or were read off figures, and three doubtful ones were left out. Other studies of three of our worst misses, which we looked for only afterwards, differ from those used by up to tenfold and lie nearer to ours, so these figures may overstate our errors up to twofold.", "series": ["The S–Ta system: Hall coefficients"], "doubts": ["Dispersion may matter to its structure, and was left out, so any weakly bound layers or chains may lie too far apart.", "Some of these results are doubtful; see the notes after them."], "with_the_phonons'_scattering": "Its phonons weren't calculated, so its stability is unchecked too.", "Hall_coefficient_at_295_K_for_assumed_scattering_1e-10_m3_C": {"r²SCAN": {"equal_mean_free_paths": {"xx": -0.235, "xz": 0.17, "yy": -78.4, "zx": 0.021, "zz": 0.01, "mean": -26.2}, "equal_relaxation_times": {"xx": 3.27, "xz": 1.73, "yy": -68.1, "zx": 0.164, "zz": 2.87, "mean": -20.6}}, "PBEsol": {"equal_mean_free_paths": {"xx": -16.4, "xz": 4.39, "yy": -189.0, "zx": 0.73, "zz": -1.05, "mean": -68.9}, "equal_relaxation_times": {"xx": 1.93, "xz": 2.73, "yy": -75.6, "zx": 0.361, "zz": 3.93, "mean": -23.3}}, "LAK": {"equal_mean_free_paths": {"xx": 0.332, "xz": 0.02, "yy": -70.2, "zx": -0.003, "zz": 0.039, "mean": -23.3}, "equal_relaxation_times": {"xx": 2.84, "xz": 0.887, "yy": -68.3, "zx": 0.066, "zz": 1.84, "mean": -21.2}}, "HSE06": {"equal_mean_free_paths": {"xx": 0.476, "xz": -0.017, "yy": -85.7, "zx": -0.005, "zz": 0.038, "mean": -28.4}, "equal_relaxation_times": {"xx": 1.22, "xz": 1.6, "yy": -87.0, "zx": 0.129, "zz": 2.77, "mean": -27.7}}, "r²SCAN with spin–orbit coupling": {"equal_mean_free_paths": {"xx": -0.12, "xz": 0.118, "yy": -65.8, "zx": 0.015, "zz": 0.01, "mean": -22.0}, "equal_relaxation_times": {"xx": 3.5, "xz": 1.35, "yy": -57.8, "zx": 0.11, "zz": 1.68, "mean": -17.5}}}, "its_mean_for_equal_paths": {"sign": "All 5 methods with a value have it negative, though they share that assumption.", "range_across_methods_1e-10_m3_C": 46.9, "as_percent_of_their_mean_size": 140.0}, "from_that_mean": {"r²SCAN": {"sign": "as of electrons", "Hall_density_1e22_per_cm3": 0.238, "Hall_density_per_atom": 0.0466}, "PBEsol": {"sign": "as of electrons", "Hall_density_1e22_per_cm3": 0.0906, "Hall_density_per_atom": 0.0177}, "LAK": {"sign": "as of electrons", "Hall_density_1e22_per_cm3": 0.268, "Hall_density_per_atom": 0.0525}, "HSE06": {"sign": "as of electrons", "Hall_density_1e22_per_cm3": 0.22, "Hall_density_per_atom": 0.043}, "r²SCAN with spin–orbit coupling": {"sign": "as of electrons", "Hall_density_1e22_per_cm3": 0.284, "Hall_density_per_atom": 0.0556}}, "by_band_in_r²SCAN_for_equal_paths": {"about": "The bands near the Fermi level, upwards in energy, but for those with next to no part. Two that a screw axis sticks together on a face of the zone count as one.", "bands": [{"percent_of_the_conductivity": 49.9, "part_of_the_mean_Hall_coefficient_1e-10_m3_C": -14.0}, {"percent_of_the_conductivity": 50.1, "part_of_the_mean_Hall_coefficient_1e-10_m3_C": -9.3}, {"percent_of_the_conductivity": 0.0, "part_of_the_mean_Hall_coefficient_1e-10_m3_C": -2.9}]}, "magnetoresistance": {"about": "The rise of the resistivity in a field, in % and to no finer than 0.001, for equal paths. It depends only on the field times the path. A mean is over fields and currents along x, y and z. These values have no lab check.", "transverse_mean": {"r²SCAN": {"100 T nm": 2.3, "1000 T nm": 150.0}, "PBEsol": {"100 T nm": 2.7, "1000 T nm": 150.0}, "LAK": {"100 T nm": 2.3, "1000 T nm": 140.0}, "HSE06": {"100 T nm": 2.1, "1000 T nm": 140.0}, "r²SCAN with spin–orbit coupling": {"100 T nm": 2.1, "1000 T nm": 140.0}}, "longitudinal_mean": {"r²SCAN": {"100 T nm": 0.68, "1000 T nm": 25.0}, "PBEsol": {"100 T nm": 0.71, "1000 T nm": 22.0}, "LAK": {"100 T nm": 0.7, "1000 T nm": 25.0}, "HSE06": {"100 T nm": 0.64, "1000 T nm": 24.0}, "r²SCAN with spin–orbit coupling": {"100 T nm": 0.58, "1000 T nm": 24.0}}, "in_r²SCAN_at_100_T_nm": {"field along x": {"current along x": 0.24, "current along y": 0.0, "current along z": 5.6}, "field along y": {"current along x": 0.04, "current along y": 0.0, "current along z": 0.15}, "field along z": {"current along x": 8.0, "current along y": 0.002, "current along z": 1.8}}}, "Fermi_surface": {"r²SCAN": {"rho_lambda_1e-16_ohm_m2": {"xx": 1010.0, "xz": 137.0, "yy": 22.8, "zx": 137.0, "zz": 9680.0, "mean": 66.8}, "mean_speed_1e5_m_s": 5.66, "ballistic_conductance_1e15_S_m2": {"(001)": 0.00903, "(100)": 0.0254, "(010)": 0.222, "(110)": 0.209, "(101)": 0.0193, "(011)": 0.216, "(111)": 0.199}}, "PBEsol": {"rho_lambda_1e-16_ohm_m2": {"xx": 864.0, "xz": 24.5, "yy": 22.8, "zx": 24.5, "zz": 5700.0, "mean": 66.5}, "mean_speed_1e5_m_s": 5.41, "ballistic_conductance_1e15_S_m2": {"(001)": 0.0111, "(100)": 0.028, "(010)": 0.222, "(110)": 0.209, "(101)": 0.0215, "(011)": 0.216, "(111)": 0.199}}, "LAK": {"rho_lambda_1e-16_ohm_m2": {"xx": 1050.0, "xz": 177.0, "yy": 22.8, "zx": 177.0, "zz": 10900.0, "mean": 66.8}, "mean_speed_1e5_m_s": 5.72, "ballistic_conductance_1e15_S_m2": {"(001)": 0.00844, "(100)": 0.0247, "(010)": 0.222, "(110)": 0.209, "(101)": 0.0189, "(011)": 0.216, "(111)": 0.199}}, "HSE06": {"rho_lambda_1e-16_ohm_m2": {"xx": 1310.0, "xz": 192.0, "yy": 22.8, "zx": 192.0, "zz": 17100.0, "mean": 67.0}, "mean_speed_1e5_m_s": 6.75, "ballistic_conductance_1e15_S_m2": {"(001)": 0.00664, "(100)": 0.0218, "(010)": 0.222, "(110)": 0.209, "(101)": 0.0165, "(011)": 0.216, "(111)": 0.199}}, "r²SCAN with spin–orbit coupling": {"rho_lambda_1e-16_ohm_m2": {"xx": 1080.0, "xz": 145.0, "yy": 22.8, "zx": 145.0, "zz": 10400.0, "mean": 66.9}, "mean_speed_1e5_m_s": 5.59, "ballistic_conductance_1e15_S_m2": {"(001)": 0.00874, "(100)": 0.0248, "(010)": 0.222, "(110)": 0.209, "(101)": 0.0189, "(011)": 0.216, "(111)": 0.199}}}, "at_0_K": {"Hall_coefficient_1e-10_m3_C": {"r²SCAN": {"equal_mean_free_paths": {"xx": 0.513, "xz": -0.014, "yy": -71.2, "zx": -0.008, "zz": 0.055, "mean": -23.6}, "equal_relaxation_times": {"xx": 3.43, "xz": 1.72, "yy": -67.6, "zx": 0.162, "zz": 2.98, "mean": -20.4}}, "PBEsol": {"equal_mean_free_paths": {"xx": 0.659, "xz": -0.018, "yy": -78.4, "zx": -0.008, "zz": 0.088, "mean": -25.9}, "equal_relaxation_times": {"xx": 4.61, "xz": 2.47, "yy": -72.0, "zx": 0.297, "zz": 4.53, "mean": -21.0}}, "LAK": {"equal_mean_free_paths": {"xx": 0.477, "xz": -0.015, "yy": -68.5, "zx": -0.008, "zz": 0.048, "mean": -22.7}, "equal_relaxation_times": {"xx": 2.92, "xz": 0.858, "yy": -67.8, "zx": 0.063, "zz": 1.93, "mean": -21.0}}, "HSE06": {"equal_mean_free_paths": {"xx": 0.477, "xz": -0.017, "yy": -85.7, "zx": -0.005, "zz": 0.038, "mean": -28.4}, "equal_relaxation_times": {"xx": 1.32, "xz": 1.53, "yy": -86.6, "zx": 0.123, "zz": 2.85, "mean": -27.5}}, "r²SCAN with spin–orbit coupling": {"equal_mean_free_paths": {"xx": 0.419, "xz": -0.016, "yy": -61.4, "zx": -0.006, "zz": 0.044, "mean": -20.3}, "equal_relaxation_times": {"xx": 3.69, "xz": 1.35, "yy": -58.2, "zx": 0.108, "zz": 1.87, "mean": -17.5}}}, "largest_change_of_a_component_with_finer_meshes_and_sheets_in_r²SCAN": {"equal_mean_free_paths": {"1e-10_m3_C": 4.2, "percent_of_the_largest_component": 5.9}, "equal_relaxation_times": {"1e-10_m3_C": 3.8, "percent_of_the_largest_component": 5.6}}}, "copper_calculated_likewise": {"Hall_coefficient_at_295_K_1e-10_m3_C": {"with_the_phonons'_scattering": {"r²SCAN": -0.399, "PBEsol": -0.389, "RPBE": -0.477}, "equal_mean_free_paths": {"r²SCAN": -0.357, "PBEsol": -0.358, "LAK": -0.35, "HSE06": -0.375}, "equal_relaxation_times": {"r²SCAN": -0.452, "PBEsol": -0.453, "LAK": -0.444, "HSE06": -0.472}}, "transverse_magnetoresistance_at_100_T_nm_percent": {"r²SCAN": 0.027, "PBEsol": 0.027, "LAK": 0.027, "HSE06": 0.028}}, "structure_in_r²SCAN": {"conventional_cell": {"lengths_A": [9.7944, 3.3613, 15.0561], "angles_deg": [90.0, 108.61, 90.0]}, "primitive_vectors_A": [[9.7944, 0.0, 0.0], [0.0, 3.3613, 0.0], [-4.804, 0.0, 14.2692]], "fractional_sites": [["Ta", 0.0212, 0.25, 0.3832], ["Ta", 0.9788, 0.75, 0.6168], ["Ta", 0.3445, 0.25, 0.0411], ["Ta", 0.6555, 0.75, 0.9589], ["Ta", 0.3904, 0.25, 0.7031], ["Ta", 0.6096, 0.75, 0.2969], ["S", 0.1246, 0.25, 0.5641], ["S", 0.8754, 0.75, 0.4359], ["S", 0.4137, 0.25, 0.2213], ["S", 0.5863, 0.75, 0.7787], ["S", 0.4592, 0.25, 0.9075], ["S", 0.5408, 0.75, 0.0925], ["S", 0.59, 0.25, 0.4119], ["S", 0.41, 0.75, 0.5881], ["S", 0.7714, 0.25, 0.2551], ["S", 0.2286, 0.75, 0.7449], ["S", 0.7786, 0.25, 0.5974], ["S", 0.2214, 0.75, 0.4026], ["S", 0.8199, 0.25, 0.067], ["S", 0.1801, 0.75, 0.933], ["S", 0.8299, 0.25, 0.9318], ["S", 0.1701, 0.75, 0.0682], ["S", 0.938, 0.25, 0.73], ["S", 0.062, 0.75, 0.27]]}, "notes_on_the_results": {"doubts": ["In HSE06 the program warned of a possible lower state, with a gap or unpaired spins, though true metals can get that warning too. None was searched for.", "For a field along at least one axis, the Hall coefficient's sign depends on the scattering.", "At 0 K, finer settings move r²SCAN's Hall tensor for equal paths and times by over 5% of its largest component.", "In r²SCAN its ρλ differs 420-fold between directions, so a polycrystal's Hall coefficient can lie far from this mean.", "In r²SCAN, PBEsol, LAK, HSE06 and r²SCAN with spin–orbit coupling it conducts so poorly in some direction that the Hall components with the current or the Hall voltage along it, and so their mean, may be numerically unsure."]}, "run_times": ["r²SCAN relaxation of the crystal, with a search for lower electronic states, in our DFT code (24 atoms): 859 s on 32 vCPUs (AMD EPYC 9755).", "r²SCAN Fermi sheets at 295 K, with their orbits in a magnetic field, in our DFT code (24 atoms): 159 s on 16 vCPUs (Intel Xeon).", "r²SCAN Fermi sheets at 0 K, with their orbits in a magnetic field, in our DFT code, 2 runs (24 atoms): 55 to 374 s each on 16 vCPUs (AMD EPYC, Intel Xeon).", "PBEsol Fermi sheets at 295 K, with their orbits in a magnetic field, in our DFT code (24 atoms): 139 s on 16 vCPUs (Intel Xeon).", "PBEsol Fermi sheets at 0 K, with their orbits in a magnetic field, in our DFT code (24 atoms): 40 s on 16 vCPUs (AMD EPYC).", "LAK Fermi sheets at 295 K, with their orbits in a magnetic field, in our DFT code (24 atoms): 221 s on 16 vCPUs (Intel Xeon).", "LAK Fermi sheets at 0 K, with their orbits in a magnetic field, in our DFT code (24 atoms): 201 s on 16 vCPUs (Intel Xeon).", "HSE06 Fermi sheets at 295 K, with their orbits in a magnetic field, in our DFT code (24 atoms): 365 s on 16 vCPUs (Intel Xeon).", "HSE06 Fermi sheets at 0 K, with their orbits in a magnetic field, in our DFT code (24 atoms): 529 s on 16 vCPUs (Intel Xeon).", "r²SCAN with spin–orbit coupling Fermi sheets at 295 K, with their orbits in a magnetic field, in our DFT code (24 atoms): 440 s on 16 vCPUs (Intel Xeon).", "r²SCAN with spin–orbit coupling Fermi sheets at 0 K, with their orbits in a magnetic field, in our DFT code (24 atoms): 701 s on 16 vCPUs (Intel Xeon).", "r²SCAN Fermi sheets at 295 K, for the sum over their triangles, in our DFT code (24 atoms): 272 s on 16 vCPUs (Intel Xeon).", "PBEsol Fermi sheets at 295 K, for the sum over their triangles, in our DFT code (24 atoms): 163 s on 16 vCPUs (AMD EPYC).", "LAK Fermi sheets at 295 K, for the sum over their triangles, in our DFT code (24 atoms): 194 s on 16 vCPUs (AMD EPYC).", "HSE06 Fermi sheets at 295 K, for the sum over their triangles, in our DFT code (24 atoms): 447 s on 16 vCPUs (AMD EPYC).", "r²SCAN with spin–orbit coupling Fermi sheets at 295 K, for the sum over their triangles, in our DFT code, in which at least one calculation stopped for want of memory: 174 s on 16 vCPUs (AMD EPYC).", "r²SCAN with spin–orbit coupling Fermi sheets at 295 K, for the sum over their triangles, in our DFT code (24 atoms): 1,250 s on 32 vCPUs (Intel Xeon).", "r²SCAN Fermi sheets at 0 K, for the sum over their triangles, in our DFT code (24 atoms): 134 s on 16 vCPUs (AMD EPYC)."]}